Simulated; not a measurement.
{"formula": "CsAgC2", "space_group": "P4_2/mmc", "property": "electric field gradients and quadrupole couplings", "method": {"name": "r²SCAN", "program": "dft", "known_error": "In our tests on 74 crystals, 83 quadrupole couplings of various elements lay typically 10% from the measured ones, and within 25% four times in five, though small ones can be far off."}, "notes": ["The gradients are for atoms at rest. Vzz is the tensor's principal value of largest size. A coupling is the size of eQVzz/h, for the isotope's tabulated quadrupole moment Q (Stone, IAEA, INDC(NDS)-0833, 2021).", "The remaining notes are on the crystal's structure and ground state.", "In an intermetallic compound, boride, carbide or silicide of a transition metal, the gap in r²SCAN can be too wide as well as too narrow."], "structure": {"cell": {"a": 5.276, "c": 8.698}, "sites": [["Cs", "2e", 0, 0, 0.25], ["Ag", "2b", 0.5, 0.5, 0], ["C", "4k", 0.1175, 0.5, 0.5]], "relaxed_in": "r²SCAN", "starting_structure": "a calculated one from the Materials Project"}, "values": {"sites": {"Cs": {"Vzz_1e21_V_per_m2": -0.46, "asymmetry": 0.0, "Vzz_axis": "along c", "isotope": "133Cs", "quadrupole_coupling_size_MHz": 0.038, "highest_NQR_line_MHz": 0.008}, "Ag": {"Vzz_1e21_V_per_m2": -39.7, "asymmetry": 0.06}, "C": {"Vzz_1e21_V_per_m2": -4.8, "asymmetry": 0.02}}}, "ground_state": {"method": "r²SCAN", "program": "dft", "energy_above_hull_meV_per_atom": 360, "magnetic_order": "none"}, "run_times": {"this_property": ["r²SCAN single point with electric field gradients (8 atoms, 150 k-points): 7 s on 4 vCPUs (AMD EPYC)."]}}